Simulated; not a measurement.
{"series": "Guests making the same hops into vacancies of amorphous W₂N, in which only the guest changes", "guest": "Re", "host": "amorphous W₂N", "what": "One Re atom on a site of W, hopping into a vacancy of that site's element beside it. A real glass needn't diffuse by vacancies, which can close up, above all when it's warm.", "method": "Plane-wave PAW DFT in our DFT code, in neutral cells at the host's own lattice, with a Gaussian smearing of 0.1 eV and no vibrational terms. r²SCAN relaxed the atoms to about 0.025 eV/Å, and ran climbing-image elastic bands to 0.06, at the one k-point (¼, ¼, ¼) and without the program's default test that a top has only one unstable direction. Its energies are single points with a search for lower electronic states, on a shifted 2×2×2 mesh, with a smooth cutoff centred on 510 eV, and are extrapolated to no smearing. PBEsol and RPBE have the same structures, scaled to the host's volume in that functional, with no relaxation or search of their own, so a very low barrier can come out negative. They start from r²SCAN's state, or for a foreign guest from V to Ni afresh, with a moment on it.", "search": "The learned potential PET-MAD-S 1.6 tried 24 random vacancies, each with up to three of its nearest like atoms. 23 stayed open at both ends of a hop with a barrier, and each took its easiest such hop. r²SCAN ran 12 of them for the host's own atom, and these are among those that it confirmed. So they aren't a fair sample of all its sites, and probably favour that atom over a guest. A guest starts from that atom's band. The potential also relaxed three bowed paths for it, and r²SCAN ran the lowest that went another way, if that was about as low. Other neighbours' hops, and the vacancy's way back round the guest, weren't tried.", "definitions": "The substitution energy is that of exchanging a host atom for the guest, with both elements as reservoirs. It and the binding count from any lower state to which the host relaxed once its atom was put back (host_settled_by_eV). A vacancy's formation energy is against its own element too. The binding is positive where the guest makes the vacancy cheaper to form. The barrier is the path's top over its start. The activation over the host's own atom is the guest's barrier, less that atom's on the same hop and less the binding. An element's reference is its crystal, relaxed in each functional: hexagonal close-packed Re; body-centred cubic W. A rate is (kT/h) exp(−barrier/kT), with that prefactor assumed, for a guest that is already at the start. It ignores the hop back, and so is no rate of diffusion. Neighbours lie within 0.45 Å of the sum of the two covalent radii. Charges and volumes are Bader's, and are null where the program warned of unstable basins at or beside the guest, and for Be, whose charges proved erratic. Moments are Hirshfeld's, and in a host that is otherwise no magnet a small one on the cell alone may be an artefact. atoms_near lists those within 3.6 Å of the guest, by their x, y and z from it in Å. band is at the one k-point, and gives each image's distance of the guest from its start in Å, and its energy in eV. Of the other bands, an unfinished one was usually stopped as too high, so its top is no saddle, and one to no well ends under 0.05 eV below its top. band's_warnings are the program's own codes. estimated_change_at_a_relaxed_volume_eV comes from the pressures and the bulk modulus, and isn't included in any value.", "lab_check": "This sort of host hasn't been checked. In metallic glasses, changes between guests in the main method's mean activation over the host's own atom missed those in measured activation energies of diffusion by 105% of their size.", "known_errors": "Sites differ, and one guest's barriers in one host scatter by a median 60% of their mean. A missed path leaves a barrier too high. Twice as many bowed paths from another seed moved 48 barriers by a mean of 0.000 eV (0.0% of their mean size). Going from the one k-point to the mesh moved 1309 barriers of voids and vacancies by a mean of 0.05 eV (5% of their mean size), and a 3×3×3 mesh then moved 16 voids' barriers by a mean of 0.02 eV (1% of their mean size). VASP's r²SCAN, on the same structures, differed from 23 barriers by a mean of 0.005 eV (0.5% of their mean size). The test of a top's order left 13 voids' barriers unchanged, 12 of them in metallic glasses. Three more, in trial cells of nitrides, gave no comparison, as the repeat found a lower start. No larger cell was tried.", "the_host": {"cells": "3 periodic cells with no surface, chosen from four or five for a low energy and no strong Bragg peak, though so small a cell can be partly ordered or demixed. Learned potentials quenched them from the melt (PET-MAD-S 1.6 at about 300 K/ps), with springs to keep hot anions from pairing. The learned PET-MAD-S 1.6 annealed each briefly and kept whichever of 520 or more local disturbances, swaps of unlike atoms among them, lowered it, and r²SCAN relaxed it to about zero stress. Such a glass can still settle further, and a deposited film can be more porous, less pure or crystalline.", "atoms_in_a_cell": {"N": 36, "W": 72}, "in_r²SCAN_without_spin": {"density_g_cm3": 16.05, "one_cell's_rough_bulk_modulus_GPa": 280, "states_at_the_Fermi_level_per_eV_and_atom": 0.44, "mean_Bader_charges_e": {"N": -1.51, "W": 0.76}}}, "over_the_hops": {"on_W_sites": {"substitution_energy_eV": {"count": 4, "mean": {"r²SCAN": -0.03, "PBEsol": 0.04, "RPBE": 0.03}, "r²SCAN's_range": [-0.32, 0.41], "r²SCAN's_standard_error": 0.17, "methods'_agreement_beyond_0.05_eV": {"on_each_member's_sign": {"agree": 4, "disagree": 0}, "on_each_pair's_order": {"agree": 5, "disagree": 0, "too_close_to_tell": 1}}}, "binding_to_the_vacancy_eV": {"count": 4, "mean": {"r²SCAN": 0.09, "PBEsol": 0.06, "RPBE": 0.08}, "r²SCAN's_range": [-0.05, 0.28], "r²SCAN's_standard_error": 0.08, "methods'_agreement_beyond_0.05_eV": {"on_each_member's_sign": {"agree": 2, "disagree": 0, "too_close_to_tell": 2}, "on_each_pair's_order": {"agree": 5, "disagree": 0, "too_close_to_tell": 1}}}, "barrier_eV": {"count": 4, "mean": {"r²SCAN": 1.97, "PBEsol": 1.86, "RPBE": 1.85}, "r²SCAN's_range": [1.31, 3.15], "r²SCAN's_standard_error": 0.42, "methods'_agreement_beyond_0.05_eV": {"on_each_member's_sign": {"agree": 4, "disagree": 0}, "on_each_pair's_order": {"agree": 5, "disagree": 1}}}, "activation_over_the_host's_own_atom_eV": {"count": 4, "mean": {"r²SCAN": 0.2, "PBEsol": 0.22, "RPBE": 0.17}, "r²SCAN's_range": [0.05, 0.33], "r²SCAN's_standard_error": 0.06, "methods'_agreement_beyond_0.05_eV": {"on_each_member's_sign": {"agree": 3, "disagree": 0, "too_close_to_tell": 1}, "on_each_pair's_order": {"agree": 2, "disagree": 0, "too_close_to_tell": 4}}}}}, "hops": [{"hop": 1, "cell": 1, "between_sites_of": "W", "barrier_eV": {"r²SCAN": 1.31, "PBEsol": 1.26, "RPBE": 1.26}, "end_over_start_eV": {"r²SCAN": 0.49, "PBEsol": 0.47, "RPBE": 0.5}, "substitution_energy_eV": {"r²SCAN": 0.08, "PBEsol": 0.09, "RPBE": 0.1}, "binding_to_the_vacancy_eV": {"r²SCAN": -0.02, "PBEsol": -0.06, "RPBE": -0.04}, "activation_over_the_host's_own_atom_eV": {"r²SCAN": 0.05, "PBEsol": 0.17, "RPBE": 0.07}, "barrier_of_the_host's_own_atom_eV": {"r²SCAN": 1.27, "PBEsol": 1.15, "RPBE": 1.23}, "vacancy's_formation_energy_with_no_guest_eV": {"r²SCAN": 0.19, "PBEsol": 0.34, "RPBE": 0.08}, "log10_of_the_hop's_rate_per_s": {"100 °C": {"r²SCAN": -4.8, "PBEsol": -4.2, "RPBE": -4.2, "spread": 0.6}, "400 °C": {"r²SCAN": 3.4, "PBEsol": 3.7, "RPBE": 3.7, "spread": 0.3}}, "in_r²SCAN": {"with_no_vacancy": {"distance_from_the_site_Å": 0.1, "neighbours": {"N": {"count": 2, "shortest_Å": 2.11, "mean_Å": 2.21}, "W": {"count": 12, "shortest_Å": 2.56, "mean_Å": 2.95}}, "charge_e": -0.07, "volume_Å³": 15.9, "moment_μB": 0.0}, "at_the_start": {"neighbours": {"N": {"count": 2, "shortest_Å": 2.13, "mean_Å": 2.16}, "W": {"count": 11, "shortest_Å": 2.56, "mean_Å": 2.99}}, "charge_e": 0.0, "volume_Å³": 17.7, "moment_μB": 0.0}, "at_the_top": {"neighbours": {"N": {"count": 3, "shortest_Å": 2.2, "mean_Å": 2.3}, "W": {"count": 11, "shortest_Å": 2.57, "mean_Å": 3.04}}, "charge_e": 0.18, "volume_Å³": 18.1, "moment_μB": 0.0, "atoms_near": "N -0.08 1.43 1.68; N -0.14 -0.06 -2.21; N -1.03 -0.97 2.04; W -1.53 1.48 -1.43; W 1.41 -1.37 -1.82; W 0.86 -0.21 2.58; W -2.10 0.78 1.87; W 2.82 0.86 -0.65; W -1.65 -1.50 -2.10; W 2.04 -2.11 1.02; W 1.73 2.42 1.37; W 1.04 2.94 -1.11; W 0.11 -3.30 -0.68; W -0.94 3.16 0.79"}, "moving_most_across_the_top": "the guest", "at_the_end": {"neighbours": {"N": {"count": 2, "shortest_Å": 2.06, "mean_Å": 2.07}, "W": {"count": 8, "shortest_Å": 2.63, "mean_Å": 2.83}}, "charge_e": 0.08, "volume_Å³": 18.2, "moment_μB": 0.0}, "jump_Å": 2.1, "neighbours_left_behind": 7, "other_atoms_that_moved_over_1_Å": [], "band": [[0.0, 0.0], [0.8, 1.34], [1.1, 1.23], [1.4, 1.29], [1.8, 0.87], [1.9, 0.93], [2.1, 0.46]], "moved_with_spin": false, "rise_in_the_cell's_pressure_from_start_to_top_GPa": -0.36, "estimated_change_at_a_relaxed_volume_eV": {"barrier": -0.03}}}, {"hop": 2, "cell": 1, "between_sites_of": "W", "barrier_eV": {"r²SCAN": 2.02, "PBEsol": 1.79, "RPBE": 1.83}, "end_over_start_eV": {"r²SCAN": 1.7, "PBEsol": 1.45, "RPBE": 1.57}, "substitution_energy_eV": {"r²SCAN": -0.28, "PBEsol": -0.18, "RPBE": -0.2}, "binding_to_the_vacancy_eV": {"r²SCAN": -0.05, "PBEsol": -0.05, "RPBE": -0.03}, "activation_over_the_host's_own_atom_eV": {"r²SCAN": 0.28, "RPBE": 0.25}, "barrier_of_the_host's_own_atom_eV": {"r²SCAN": 1.78, "PBEsol": 1.6, "RPBE": 1.62}, "vacancy's_formation_energy_with_no_guest_eV": {"r²SCAN": 1.09, "PBEsol": 1.42, "RPBE": 1.06}, "log10_of_the_hop's_rate_per_s": {"100 °C": {"r²SCAN": -14.4, "PBEsol": -11.3, "RPBE": -11.8, "spread": 3.1}, "400 °C": {"r²SCAN": -2.0, "PBEsol": -0.3, "RPBE": -0.6, "spread": 1.7}}, "in_r²SCAN": {"with_no_vacancy": {"distance_from_the_site_Å": 0.1, "neighbours": {"W": {"count": 12, "shortest_Å": 2.58, "mean_Å": 2.88}}, "charge_e": -0.6, "volume_Å³": 17.9, "moment_μB": 0.0}, "at_the_start": {"neighbours": {"W": {"count": 11, "shortest_Å": 2.5, "mean_Å": 2.89}}, "charge_e": -0.56, "volume_Å³": 19.4, "moment_μB": 0.0}, "at_the_top": {"neighbours": {"N": {"count": 1, "shortest_Å": 2.61, "mean_Å": 2.61}, "W": {"count": 12, "shortest_Å": 2.54, "mean_Å": 3.04}}, "charge_e": -0.3, "volume_Å³": 19.2, "moment_μB": 0.0, "atoms_near": "W 0.68 -1.44 -1.98; W 2.23 0.69 -1.00; W -0.05 0.96 2.42; N -1.22 2.08 -0.99; W -0.51 -1.79 2.27; W -1.50 -2.53 -0.11; N -2.95 -0.36 -0.35; W -2.12 -0.86 -2.06; W -2.64 0.15 1.63; W -0.87 1.23 -2.82; W -1.40 2.77 0.89; W 1.65 2.69 1.00; W 1.13 -3.27 0.27; W 0.52 3.24 -1.37"}, "moving_most_across_the_top": "the guest", "at_the_end": {"neighbours": {"N": {"count": 2, "shortest_Å": 2.08, "mean_Å": 2.24}, "W": {"count": 12, "shortest_Å": 2.6, "mean_Å": 2.99}}, "charge_e": -0.08, "volume_Å³": 17.8, "moment_μB": 0.0}, "jump_Å": 2.5, "neighbours_left_behind": 6, "other_atoms_that_moved_over_1_Å": [], "band": [[0.0, 0.0], [0.5, 0.34], [1.1, 0.96], [1.6, 1.62], [2.1, 1.93], [2.4, 1.55], [2.5, 1.55]], "band's_warnings": ["neb_end_point"], "moved_with_spin": false, "rise_in_the_cell's_pressure_from_start_to_top_GPa": -0.22, "estimated_change_at_a_relaxed_volume_eV": {"barrier": -0.01}}}, {"hop": 3, "cell": 2, "between_sites_of": "W", "barrier_eV": {"r²SCAN": 3.15, "PBEsol": 3.29, "RPBE": 2.97}, "end_over_start_eV": {"r²SCAN": 2.01, "PBEsol": 2.02, "RPBE": 2.1}, "substitution_energy_eV": {"r²SCAN": 0.41, "PBEsol": 0.45, "RPBE": 0.43}, "binding_to_the_vacancy_eV": {"r²SCAN": 0.28, "RPBE": 0.28}, "activation_over_the_host's_own_atom_eV": {"r²SCAN": 0.13, "PBEsol": 0.25, "RPBE": 0.03}, "barrier_of_the_host's_own_atom_eV": {"r²SCAN": 2.74, "PBEsol": 2.79, "RPBE": 2.66}, "vacancy's_formation_energy_with_no_guest_eV": {"PBEsol": 0.62, "RPBE": 0.01}, "log10_of_the_hop's_rate_per_s": {"100 °C": {"r²SCAN": -29.7, "PBEsol": -31.5, "RPBE": -27.3, "spread": 4.2}, "400 °C": {"r²SCAN": -10.4, "PBEsol": -11.5, "RPBE": -9.1, "spread": 2.4}}, "in_r²SCAN": {"with_no_vacancy": {"distance_from_the_site_Å": 0.1, "neighbours": {"N": {"count": 2, "shortest_Å": 2.08, "mean_Å": 2.12}, "W": {"count": 11, "shortest_Å": 2.78, "mean_Å": 2.94}}, "charge_e": 0.01, "volume_Å³": 17.3, "moment_μB": 0.0}, "at_the_start": {"neighbours": {"N": {"count": 2, "shortest_Å": 2.05, "mean_Å": 2.06}, "W": {"count": 10, "shortest_Å": 2.7, "mean_Å": 2.89}}, "charge_e": 0.0, "volume_Å³": 17.3, "moment_μB": 0.0}, "at_the_top": {"neighbours": {"N": {"count": 4, "shortest_Å": 2.02, "mean_Å": 2.19}, "W": {"count": 7, "shortest_Å": 2.66, "mean_Å": 2.95}}, "charge_e": 0.81, "volume_Å³": 16.0, "moment_μB": 0.0, "atoms_near": "N 0.11 1.34 -1.51; N -1.48 -1.32 0.53; N 0.86 -0.43 2.02; N -0.66 -1.10 -2.08; W 0.30 -2.44 -1.03; W -1.03 -0.78 2.36; W 1.11 -0.06 -2.52; W -1.55 1.83 1.59; W 2.72 -0.35 1.20; N -3.07 0.77 0.34; W -0.42 3.08 -0.92; W 1.12 1.50 2.84; N 3.09 -1.46 -0.44"}, "moving_most_across_the_top": "the guest", "at_the_end": {"neighbours": {"N": {"count": 5, "shortest_Å": 2.05, "mean_Å": 2.15}, "W": {"count": 9, "shortest_Å": 2.85, "mean_Å": 3.03}}, "charge_e": 1.08, "volume_Å³": 15.1, "moment_μB": 0.0}, "jump_Å": 2.98, "neighbours_left_behind": 8, "other_atoms_that_moved_over_1_Å": ["N 1.0"], "band": [[0.0, 0.0], [0.4, 0.25], [0.4, 0.27], [0.5, 0.31], [0.7, 0.71], [1.3, 1.9], [1.9, 3.14], [2.1, 2.8], [2.3, 2.52], [2.5, 2.34], [3.0, 2.01]], "moved_with_spin": false, "rise_in_the_cell's_pressure_from_start_to_top_GPa": 0.92, "estimated_change_at_a_relaxed_volume_eV": {"barrier": 0.0}}}, {"hop": 4, "cell": 3, "between_sites_of": "W", "barrier_eV": {"r²SCAN": 1.4, "PBEsol": 1.12, "RPBE": 1.34}, "end_over_start_eV": {"r²SCAN": 0.91, "PBEsol": 0.79, "RPBE": 0.9}, "substitution_energy_eV": {"r²SCAN": -0.32, "PBEsol": -0.19, "RPBE": -0.22}, "binding_to_the_vacancy_eV": {"r²SCAN": 0.14, "PBEsol": 0.1, "RPBE": 0.13}, "activation_over_the_host's_own_atom_eV": {"r²SCAN": 0.33, "RPBE": 0.32}, "barrier_of_the_host's_own_atom_eV": {"r²SCAN": 0.93, "PBEsol": 0.78, "RPBE": 0.89}, "vacancy's_formation_energy_with_no_guest_eV": {"PBEsol": 1.9, "RPBE": 1.42}, "log10_of_the_hop's_rate_per_s": {"100 °C": {"r²SCAN": -6.0, "PBEsol": -2.2, "RPBE": -5.2, "spread": 3.8}, "400 °C": {"r²SCAN": 2.7, "PBEsol": 4.8, "RPBE": 3.1, "spread": 2.1}}, "in_r²SCAN": {"with_no_vacancy": {"distance_from_the_site_Å": 0.2, "neighbours": {"W": {"count": 12, "shortest_Å": 2.56, "mean_Å": 2.93}}, "charge_e": -0.63, "volume_Å³": 18.8, "moment_μB": 0.0}, "at_the_start": {"neighbours": {"W": {"count": 9, "shortest_Å": 2.54, "mean_Å": 2.79}}, "charge_e": -0.59, "volume_Å³": 19.8, "moment_μB": 0.0, "atoms_near": "W 1.74 -1.50 1.08; W -0.72 -2.47 -0.23; W 1.43 2.23 0.02; W 0.13 1.38 -2.26; W -1.43 1.85 1.45; W -1.96 -0.86 1.79; W 2.63 -0.03 -1.24; W -1.00 -0.95 -2.59; N -0.06 3.14 -1.14; W -0.17 0.28 3.33"}, "at_the_top": {"neighbours": {"N": {"count": 1, "shortest_Å": 2.02, "mean_Å": 2.02}, "W": {"count": 12, "shortest_Å": 2.53, "mean_Å": 3.1}}, "charge_e": 0.05, "volume_Å³": 17.7, "moment_μB": 0.0}, "moving_most_across_the_top": "the guest", "at_the_end": {"neighbours": {"N": {"count": 2, "shortest_Å": 2.04, "mean_Å": 2.05}, "W": {"count": 9, "shortest_Å": 2.6, "mean_Å": 2.92}}, "charge_e": 0.21, "volume_Å³": 17.7, "moment_μB": 0.0}, "jump_Å": 2.14, "neighbours_left_behind": 4, "other_atoms_that_moved_over_1_Å": [], "band": [[0.0, 0.0], [0.0, 0.29], [0.1, 0.36], [0.1, 0.34], [0.1], [0.7, 0.98], [1.2, 1.04], [1.6], [2.0, 0.82], [2.0, 0.84], [2.1, 0.93]], "band's_warnings": ["neb_end_point"], "moved_with_spin": false, "rise_in_the_cell's_pressure_from_start_to_top_GPa": -0.67, "estimated_change_at_a_relaxed_volume_eV": {"barrier": -0.03}}}], "run_times": ["r²SCAN relaxations and elastic bands in our DFT code, for a hop into a vacancy, 4 runs (107 atoms): 28 to 108 s each on one H200.", "searches for lower electronic states, and single points in r²SCAN, PBEsol and RPBE, in our DFT code, 7 runs (107 to 108 atoms): 32 to 92 s each on one H200.", "a search for paths on the learned potential PET-MAD-S 1.6, 4 runs (107 atoms): 327 to 422 s each on 4 vCPUs (AMD EPYC).", "r²SCAN relaxations and elastic bands in our DFT code, for a hop into a vacancy, 4 runs (107 atoms): 477 to 1,760 s each on 16 vCPUs (AMD EPYC 9755, Intel Xeon, Intel Xeon 6975P-C).", "searches for lower electronic states, and single points in r²SCAN, PBEsol and RPBE, in our DFT code, 8 runs (107 to 108 atoms): 637 to 4,762 s each on 16 vCPUs (AMD EPYC, AMD EPYC 9755, Intel Xeon).", "r²SCAN relaxations in our DFT code, of a guest on the host's site, 4 runs (108 atoms): 83 to 142 s each on 8 vCPUs (AMD EPYC, Intel Xeon).", "r²SCAN relaxation of an element's crystal in our DFT code, 2 runs (1 to 2 atoms): 9 to 13 s each on 8 vCPUs (AMD EPYC).", "PBEsol relaxation of an element's crystal in our DFT code, 2 runs (1 to 2 atoms): 7 to 9 s each on 8 vCPUs (AMD EPYC).", "RPBE relaxation of an element's crystal in our DFT code, 2 runs (1 to 2 atoms): 8 to 10 s each on 8 vCPUs (AMD EPYC)."]}